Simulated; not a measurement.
{"material": "amorphous Si₈₄B₁₀La₆ oxynitride with 67% N", "family": "silicate glasses and oxynitrides", "design": {"base": "Si", "second": "La", "second_percent": 6, "third": "B", "third_percent": 10, "fourth": null, "fourth_percent": 0, "nitrogen": 67}, "nominal_atomic_percent": {"B": 4.1, "La": 2.46, "N": 39.52, "O": 19.47, "Si": 34.45}, "method": "One cell of this glass, which learned potentials quenched from the melt and DFT then relaxed. One cell's values scatter about the glass's. Springs kept the hot anions from pairing. So fast a quench leaves more disorder than a real glass has, and the composition may really crystallise or unmix. VASP then calculated the cells in r²SCAN+rVV10 at one k-point, without spin. A cell counts as relaxed if no force is over 0.15 eV/Å. A learned potential proposes how the ions follow a strain or a field, and directions in which it slides are pinned. That can leave one cell's modulus a fifth too high. The moduli are Voigt's averages, an upper bound. Neighbours are counted within 1.32 times the cation's usual distance to its three nearest anions, and their means are over the cations. The mean bond length averages each kind of bond's median. The formation energy is from the elements' crystals and molecules, whose runs had their own cutoff and k-meshes, with no correction. The electrons' responses are plain r²SCAN's. The spectrum is of independent electrons on a finer mesh, with the empty bands raised by HSE06's shift. Tauc's line is fitted where α is 30,000 to 200,000 per cm, and no gap is given where it ends well below the cells' lowest transitions. The index is at 633 nm, from ε∞ in a finite field, with that spectrum's dispersion.", "check_against_measurements": {"summary": "Against measurements on dense films and bulk glasses of oxides and oxynitrides, this method's mean error, and its root-mean-square error in a change, were: density 1% low and 5% (45 cases); Young's modulus 18% low and 21% (29 cases); index 1% high and 3% (34 cases); dielectric constant κ 3% low and 37% (76 cases); Tauc gap 13% low and 23% (31 cases, and 1 with no value). Over amorphous materials of all sorts, they were 1% high and 2% for 50 bond lengths, and 1% high and 13% for 53 coordination numbers. No formation energy or thermal conductivity was compared.", "properties": {"density": {"bar": "met", "least_change_taken_as_resolved": "12%"}, "Young's modulus": {"bar": "missed, with an error in a change of 21% (23% among films), against a bar of 11% and 64% for predicting no change", "least_change_taken_as_resolved": "26%"}, "refractive index": {"bar": "missed, with an error in a change of 4.1% among films, against a bar of 3.5% and 19% for predicting no change", "least_change_taken_as_resolved": "7%"}, "dielectric constant κ": {"bar": "missed, with an error in a change of 37% (45% among films), against a bar of 15% and 90% for predicting no change", "least_change_taken_as_resolved": "57%"}, "Tauc gap": {"bar": "missed, with an error in a change of 23%, against a bar of 9% and 39% for predicting no change", "least_change_taken_as_resolved": "26%"}, "mean bond length": {"bar": "missed, with an error in a change of 2.7% among films, against a bar of 2% and 22% for predicting no change", "least_change_taken_as_resolved": "4%"}, "mean coordination number": {"bar": "missed, with an error in a change of 13% (15% among films), against a bar of 10% and 69% for predicting no change", "least_change_taken_as_resolved": "17%"}}}, "atoms_in_the_cell": {"B": 4, "La": 3, "N": 39, "O": 20, "Si": 34}, "density_g_per_cm3": 3.267, "youngs_modulus_gpa": 185.362, "mean_coordination": 4.146, "mean_bond_length_angstrom": 1.808, "formation_energy_ev_per_atom": -1.701, "static_dielectric_constant": 8.283, "refractive_index": 1.925, "tauc_gap_ev": 4.465, "bulk_modulus_gpa": 115.455, "shear_modulus_gpa": 75.203, "electronic_dielectric_constant": 3.613, "hse06_gap_between_levels_at_gamma_ev": 4.042, "failures": [], "structure_from_the_learned_potential": {"cubic_cell_side_angstrom": 10.506, "positions_angstrom": {"B": [[8.513, 8.202, 3.012], [0.338, 8.765, 9.446], [4.488, 10.079, 3.328], [1.704, 4.693, 7.437]], "La": [[5.58, 2.199, 1.034], [8.494, 4.024, 8.188], [7.365, 6.063, 4.659]], "N": [[6.67, 9.411, 0.759], [5.248, 2.57, 5.165], [4.381, 8.845, 2.388], [4.291, 7.471, 6.954], [4.919, 5.738, 4.832], [9.828, 2.675, 0.867], [4.903, 4.581, 7.361], [0.803, 7.457, 6.499], [7.209, 7.958, 8.96], [1.555, 8.711, 2.883], [2.285, 9.653, 5.966], [6.066, 6.839, 0.866], [0.98, 3.564, 2.351], [7.017, 8.382, 3.228], [0.201, 6.804, 1.48], [7.758, 0.037, 4.842], [5.971, 4.115, 2.921], [7.272, 3.946, 5.745], [0.378, 9.704, 8.295], [1.055, 5.682, 4.029], [4.935, 9.549, 4.683], [2.491, 5.375, 6.376], [0.102, 7.342, 9.186], [2.966, 7.565, 4.658], [7.496, 1.024, 2.107], [9.195, 9.098, 2.093], [3.994, 6.344, 9.521], [4.433, 0.13, 7.204], [6.884, 8.045, 5.953], [9.422, 2.081, 3.739], [4.277, 0.935, 3.042], [3.73, 6.167, 2.227], [1.922, 1.366, 7.876], [3.322, 3.672, 3.649], [0.277, 4.933, 7.589], [8.691, 5.746, 10.203], [9.182, 7.164, 3.664], [4.333, 2.036, 9.296], [10.106, 1.061, 6.283]], "O": [[2.491, 8.47, 8.491], [0.737, 4.82, 10.384], [4.737, 4.428, 0.167], [6.505, 5.326, 9.118], [6.335, 2.279, 7.603], [6.462, 0.203, 8.975], [0.945, 3.203, 4.985], [0.634, 9.181, 0.218], [8.756, 6.662, 7.211], [8.651, 9.435, 7.165], [9.849, 1.86, 8.838], [1.117, 0.702, 3.966], [10.223, 9.334, 4.95], [9.228, 4.702, 2.855], [4.731, 8.865, 9.513], [2.898, 1.659, 5.421], [7.586, 2.612, 9.984], [1.961, 2.476, 10.44], [2.439, 3.901, 8.312], [8.868, 0.197, 10.476]], "Si": [[5.831, 3.378, 6.52], [4.503, 4.923, 3.425], [9.808, 3.185, 2.495], [10.38, 6.558, 7.626], [4.894, 4.943, 9.032], [10.223, 6.07, 2.977], [0.289, 8.514, 1.672], [1.731, 6.533, 5.358], [0.289, 0.884, 7.899], [3.15, 7.744, 2.938], [10.287, 6.161, 10.456], [3.938, 7.79, 8.61], [4.176, 5.788, 6.325], [1.449, 8.806, 7.298], [7.797, 8.049, 7.338], [2.725, 2.429, 8.988], [0.882, 3.41, 0.659], [6.578, 3.173, 4.258], [5.306, 1.111, 8.235], [8.936, 1.793, 10.256], [3.915, 2.115, 4.247], [5.964, 8.31, 1.846], [1.198, 9.638, 4.341], [7.237, 6.524, 10.026], [4.53, 6.038, 0.69], [8.099, 10.187, 1.312], [3.899, 8.648, 5.716], [0.204, 1.787, 4.824], [7.846, 1.369, 3.697], [2.977, 0.676, 6.686], [6.294, 9.25, 9.626], [6.616, 9.187, 4.761], [9.125, 10.199, 5.823], [1.679, 4.066, 3.789]]}}, "structure_relaxed_by_dft": {"cubic_cell_side_angstrom": 10.506, "positions_angstrom": {"B": [[8.534, 8.24, 3.05], [0.371, 8.775, 9.439], [4.475, 10.052, 3.299], [1.693, 4.726, 7.359]], "La": [[5.558, 2.229, 1.045], [8.523, 4.06, 8.266], [7.642, 6.277, 4.939]], "N": [[6.634, 9.353, 0.845], [5.435, 2.528, 4.999], [4.368, 8.796, 2.398], [4.359, 7.354, 6.852], [5.07, 5.433, 4.707], [9.826, 2.599, 0.907], [4.976, 4.445, 7.258], [0.838, 7.448, 6.444], [7.145, 7.956, 9.025], [1.517, 8.739, 2.923], [2.35, 9.635, 5.938], [6.004, 6.787, 0.867], [0.951, 3.514, 2.368], [7.028, 8.355, 3.308], [0.18, 6.849, 1.444], [7.764, 0.06, 4.933], [5.855, 4.109, 2.686], [7.305, 4.031, 5.674], [0.471, 9.707, 8.275], [1.049, 5.658, 3.987], [4.917, 9.554, 4.692], [2.526, 5.318, 6.285], [0.119, 7.358, 9.17], [3.033, 7.439, 4.586], [7.439, 1.038, 2.194], [9.181, 9.178, 2.151], [4.015, 6.154, 9.405], [4.505, 0.258, 7.284], [6.899, 8.173, 6.063], [9.318, 2.198, 3.842], [4.272, 0.897, 2.969], [3.61, 6.187, 2.115], [1.996, 1.4, 7.856], [3.309, 3.641, 3.583], [0.262, 4.971, 7.509], [8.663, 5.744, 10.151], [9.265, 7.222, 3.666], [4.44, 2.508, 9.109], [10.097, 1.125, 6.359]], "O": [[2.548, 8.337, 8.401], [0.658, 4.78, 10.391], [4.633, 4.363, 0.283], [6.447, 5.156, 9.18], [6.551, 2.183, 7.559], [6.242, 0.301, 9.29], [0.958, 3.217, 5.026], [0.615, 9.221, 0.22], [8.764, 6.779, 7.229], [8.616, 9.562, 7.34], [9.931, 1.843, 8.907], [1.017, 0.737, 4.015], [10.2, 9.369, 5.075], [9.213, 4.75, 2.804], [4.678, 8.728, 9.503], [3.003, 1.651, 5.377], [7.599, 2.595, 9.988], [1.999, 2.494, 10.414], [2.393, 3.998, 8.307], [8.771, 0.184, 10.49]], "Si": [[5.976, 3.242, 6.482], [4.373, 4.953, 3.171], [9.762, 3.221, 2.497], [10.405, 6.598, 7.603], [4.83, 4.554, 9.021], [10.237, 6.093, 2.937], [0.262, 8.563, 1.679], [1.748, 6.495, 5.309], [0.363, 0.893, 7.932], [3.093, 7.743, 2.884], [10.261, 6.175, 10.431], [3.981, 7.615, 8.531], [4.245, 5.641, 6.25], [1.508, 8.782, 7.262], [7.786, 8.152, 7.466], [2.713, 2.543, 8.93], [0.869, 3.371, 0.671], [6.155, 3.928, 4.333], [5.358, 1.242, 8.275], [8.942, 1.766, 10.26], [3.989, 2.094, 4.172], [5.948, 8.221, 1.906], [1.156, 9.67, 4.38], [7.151, 6.443, 10.024], [4.473, 5.999, 0.587], [8.028, 10.183, 1.338], [3.905, 8.52, 5.62], [0.16, 1.842, 4.896], [8.02, 1.159, 3.699], [3.065, 0.688, 6.662], [6.189, 9.231, 9.724], [6.589, 9.216, 4.809], [9.128, 10.244, 5.966], [1.671, 4.039, 3.787]]}}, "run_times": ["melt and quench on the learned potential PET-MAD-S 1.6 (with VASP's single points, to correct its pressure), 6 runs (100 atoms): 3,935 to 10,123 s each on 4 vCPUs (AMD EPYC, Intel Xeon).", "r²SCAN+rVV10 relaxation in VASP, 6 runs (100 atoms): 327 to 1,497 s each on 16 vCPUs (AMD EPYC, Intel Xeon).", "r²SCAN response to a field in VASP, 4 runs (100 atoms): 757 to 1,715 s each on 16 vCPUs (AMD EPYC, Intel Xeon).", "r²SCAN+rVV10 force constants in VASP, 4 runs (100 atoms): 401 to 630 s each on 16 vCPUs (AMD EPYC, Intel Xeon).", "r²SCAN+rVV10 elastic constants in VASP, 6 runs (100 atoms): 627 to 1,756 s each on 16 vCPUs (AMD EPYC, Intel Xeon).", "HSE06 levels in VASP, 4 runs (100 atoms): 141 to 226 s each on 16 vCPUs (AMD EPYC, Intel Xeon).", "r²SCAN optical spectrum in VASP, 4 runs (100 atoms): 419 to 682 s each on 16 vCPUs (AMD EPYC, Intel Xeon)."]}